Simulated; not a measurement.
{"formula": "Sr2LaPt", "space_group": "P4/nmm", "property": "surface energy and work function", "of": {"face": "(1 0 1)", "termination": "SrLa, with Pt at 0.67 Å beneath it as cut"}, "method": {"name": "r²SCAN on a slab", "program": "dft", "known_error": "In our r²SCAN tests, work functions were 0.2 eV too low on average and up to 0.7 (37 faces of 16 crystals), and five elements' mean surface energies within 21% of measurement; compounds' are untested."}, "notes": ["The surface stress is rough: in our test on one face of a metal, it went from 0.8 to 1.9 N/m with the mesh and the thickness.", "The cut breaks 12.4 Sr–Sr (4.22 to 4.35 Å) and 5.0 La–Pt (2.99 Å) bonds per nm², for the two new faces together.", "The slab is bare and stoichiometric. A learned potential (PET-OMat) chose its cut and starting positions, from which r²SCAN relaxed it. A reconstruction may have been missed, and no other thickness was tried.", "The values leave out spin–orbit coupling."], "structure": {"origin_choice": 2, "cell": {"a": 4.224, "c": 18.621}, "sites": [["Sr", "2c", 0.25, 0.25, 0.0845], ["Sr", "2c", 0.25, 0.25, 0.7454], ["La", "2c", 0.25, 0.25, 0.4244], ["Pt", "2c", 0.25, 0.25, 0.5837]], "relaxed_in": "r²SCAN", "starting_structure": "a calculated one from the Alexandria database", "slab": {"atoms": 24, "thickness_A": 12.4, "surface_cell": {"a": 4.22, "b": 19.09, "gamma": 90.0}}}, "values": {"surface_energy_J_per_m2": 0.64, "work_function_eV": 2.68, "tensile_surface_stress_averaged_over_directions_N_per_m": 0.1, "outer_atoms_move_out_from_slab_middle_A": {"La": -0.24, "Sr": -0.12}}, "ground_state": {"method": "r²SCAN", "program": "dft", "energy_above_hull_meV_per_atom": 10, "magnetic_order": "none"}, "notes_on_the_results": {"notes": ["Another cut of this face gives 0.64 J/m²."]}, "run_times": {"this_property": ["The learned potential PET-OMat, first guess at the structure, which DFT may not use (8 atoms): 10 s on 4 vCPUs (AMD EPYC).", "The learned potential PET-OMat, screening and relaxations of candidate slabs, 3 runs (at most 112 atoms): from 21 s (1 face) to 2.3 min (13 faces) on 16 vCPUs (AMD EPYC), summing to 3.1 min.", "r²SCAN relaxation in a fixed cell, 5 runs (cell with vacuum): from 16 s (8 atoms, 81 k-points, 4 steps) to 86 s (24 atoms, 18 k-points, 5 steps) on 16 vCPUs (Intel Xeon), summing to 4.3 min.", "r²SCAN single point, 5 runs (8 atoms): from 38 s (169 k-points, cell with vacuum) to 88 s (624 k-points) on 4 vCPUs (Intel Xeon), summing to 4.7 min.", "r²SCAN single point, 3 runs (24 atoms, 39 k-points, cell with vacuum): 52 to 68 s each on 16 vCPUs (Intel Xeon), summing to 3.1 min.", "Together these used 3.1 vCPU-hours.", "These runs were for 5 cuts of its faces together."]}}